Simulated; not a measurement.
{"formula": "NaPO3", "space_group": "P-1", "property": "point defect", "of": {"defect": "interstitial Na"}, "method": {"name": "DD-RSH-CAM supercell at one k-point, with the atoms held where r²SCAN left them after a search in PBEsol, and corrected for its size", "program": "VASP 6.6.1, with our DFT code for the band gap and the permittivities, and pydefect 0.10.1 for the correction"}, "notes": ["Charges from +1 to −1 were calculated, in a supercell of 90 atoms whose images lie 10.0 Å apart. There, at one mean-value k-point, away from Γ, VASP relaxed six defect structures with PBEsol, and then, with r²SCAN, the best at each charge that the defect held. A relaxation stops, often at its first step in the second functional, once it is predicted to gain under 4 meV more in the first or 8 meV in the second, and that gain is counted. One that runs out of steps may have up to 50 meV left. The size correction (after Kumagai and Oba) uses a static permittivity of 4.6 to 5.8 by axis.", "Only its likeliest places were calculated, so a lower one may have been missed. Only the nearest neighbours are listed, so longer bonds may be left out.", "In our tests on nine oxides of Zn, Cd or main-group metals, DD-RSH-CAM's gap was always wider than the measured one, by 0.7 eV on average. So this gap may be too wide, and levels may lie nearer one edge or both than is given.", "The remaining notes are on the crystal's structure and ground state.", "The gap in r²SCAN is typically 20 to 30% too narrow, by our tests."], "caution": "Some of these results are doubtful; see the notes after them.", "values": {"host_band_gap_eV": 10.43, "stable_charges": [1, 0], "further_charges_may_be_stable": true, "transition_levels": [{"charges": "+1/0", "above_valence_band_eV": 9.12, "below_conduction_band_eV": 1.31}]}, "structure": {"cell": {"a": 7.017, "b": 7.066, "c": 7.832, "alpha": 93.61, "beta": 103.12, "gamma": 90.01}, "sites": [["Na", "2i", 0.0551, 0.2516, 0.2799], ["Na", "2i", 0.256, 0.4769, 0.0148], ["Na", "2i", 0.4215, 0.7434, 0.7017], ["P", "2i", 0.0405, 0.7369, 0.3187], ["P", "2i", 0.2806, 0.9461, 0.1162], ["P", "2i", 0.3792, 0.2644, 0.6784], ["O", "2i", 0.0431, 0.5623, 0.2016], ["O", "2i", 0.1271, 0.7334, 0.5099], ["O", "2i", 0.132, 0.9133, 0.2424], ["O", "2i", 0.1772, 0.1839, 0.7105], ["O", "2i", 0.2424, 0.8062, 0.962], ["O", "2i", 0.2755, 0.1541, 0.0956], ["O", "2i", 0.3658, 0.2694, 0.4873], ["O", "2i", 0.4415, 0.4381, 0.7968], ["O", "2i", 0.4893, 0.9124, 0.247]], "relaxed_in": "r²SCAN", "starting_structure": "a calculated one from the Materials Project"}, "ground_state": {"method": "r²SCAN", "program": "our DFT code", "energy_above_hull_meV_per_atom": 0, "magnetic_order": "none"}, "notes_on_the_results": {"notes": ["VASP then ran DD-RSH-CAM on two of the defect's structures and on the perfect cell, with the atoms held. Those are the states that were stable in r²SCAN or might become so, and the hybrid hasn't tested any other charge. The valence-band top is the perfect cell's highest level, moved by r²SCAN's step from its k-point to the true top, and the gap of 10.4 eV is DD-RSH-CAM's by our DFT code. DD-RSH-CAM's share of exact exchange falls from 100% at short range to 44% at long range, which is the inverse of the crystal's electronic permittivity, and is half way between at 0.3 Å.", "As the Fermi level rises through the gap, the defect's charge goes from +1 to 0. (+1/0) lies 9.12 eV above the valence-band top and 1.31 eV below the conduction-band bottom. No negative state was found to be stable in the gap (but no starting structure put a second electron into the first one's distortion).", "Counting from the valence-band top, the study from r²SCAN's energies, in HSE06's gap of 7.2 eV, has (+1/0) at 5.13 eV. That puts (+1/0) 2.07 eV below HSE06's conduction-band bottom. That study's energy at a charge of 0 isn't plain r²SCAN's, whose self-interaction tends to spread a carrier. The trapped electron's energy is taken from its orbital, as calculated in the same structure without that carrier. Not all of that study's levels are settled.", "At a charge of +1, it has 6 O at 2.16 to 2.59 Å. At a charge of 0, with one unpaired electron and 83% of the atoms' spin on one P and two O, it has 5 O at 2.16 to 2.52 Å.", "At a charge of 0, DD-RSH-CAM leaves a force of 1.5 eV/Å, net of any in the perfect cell, on an atom, so that state might gain up to some tenths of an eV by relaxing. With self-interaction taken out, the study in r²SCAN traps an electron 2.07 eV from the conduction-band bottom, at a charge of 0. Methods can differ by half an eV or more on such a carrier, even on one structure."], "on_the_method": {"known_error": "This sort of defect wasn't checked systematically, but donors' levels deeper than 0.1 eV were 0.4 eV from measured ones on average, and anion vacancies' 0.2 eV."}}, "run_times": {"this_property": ["Our DFT code, r²SCAN DFPT permittivity and Born charges with their ground state (30 atoms, 24 k-points, further k-points of its own for the field's response): 19 s on 16 vCPUs (AMD EPYC).", "Our DFT code, RPA@r²SCAN dielectric matrix at one q-point with its ground state (30 atoms, 2 k-points, 1,574 empty bands, 150 eV screening cutoff): 51 s on 16 vCPUs (AMD EPYC).", "Our DFT code, DD-RSH-CAM single point (30 atoms, 18 k-points): 85 s on 16 vCPUs (AMD EPYC).", "Our DFT code, DD-RSH-CAM's screened stand-in single point with band energies (30 atoms, 18 k-points, bands at 1 k-point): 1.7 min on 16 vCPUs (AMD EPYC).", "Our DFT code, r²SCAN single point (30 atoms, 24 k-points): 26 s on 4 vCPUs (Intel Xeon Platinum 8259CL).", "Our DFT code, HSE06 single point with band energies (30 atoms, 18 k-points, bands at 1 k-point): 1.8 min on 16 vCPUs (AMD EPYC).", "Our DFT code, r²SCAN single point with band energies (30 atoms, 48 k-points, bands at 4 k-points): 10 s on 16 vCPUs (AMD EPYC).", "Our DFT code, r²SCAN DFPT Γ-point phonons, permittivity and Born charges with their ground state (30 atoms, 24 k-points, further k-points of its own for the field's response): 53 s on 16 vCPUs (AMD EPYC).", "pydefect, finite-size charge corrections, 12 runs: 2 to 3 s each on 4 vCPUs (AMD EPYC), summing to 35 s.", "Its runs, timed or not, include those on the perfect crystal, and the semilocal search for the defect's structures."]}}